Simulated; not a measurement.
{"formula": "C7H5N3O2", "space_group": "P-1", "property": "orbital make-up of the electronic states", "method": {"name": "r²SCAN+rVV10, with Löwdin's projections of the states", "program": "our DFT code", "known_error": "In our tests on 61 crystals, our DFT code and VASP agreed within 0.05 eV on a centre and 1 point on a share nine times in ten, but another choice of orbitals often changes a share by 10 to 60% of itself, and typically moves a centre by 0.1 eV, or by 0.3 for an early metal's d and 0.7 for a metal's p."}, "notes": ["Our DFT code projects the states on free atoms' orbitals, made orthogonal by Löwdin's method, and our own script averages over energy, so counts and shares are approximate.", "A shell's centre is the mean energy of the middle 80% of its filled states, over all its element's atoms, and its marks are the means around their 10% and 90% points. Its count includes its share of the bonds, so a formally empty shell has one too.", "Energies are from the valence-band top, and states are counted down to −12 eV. A shell may have gaps between its marks, so its centre is a mean and needn't be a level. Weight in a distant band can pull a mark far out, and the centre too.", "The shares of the highest filled and the lowest empty state are means over any states that are degenerate with them. Those within 0.3 eV can differ, since a flatter band nearby can outweigh that state.", "The rest of the states lies in shells that aren't named, such as most elements' outer s, or in no orbital, as between the atoms.", "The remaining notes are on the crystal's structure and ground state.", "In a crystal of molecules, the gap in r²SCAN+rVV10 was typically 35 to 45% narrower than by G₀W₀ in our tests."], "caution": "Some of these results are doubtful; see the notes after them.", "structure": {"cell": {"a": 3.624, "b": 6.349, "c": 15.094, "alpha": 80.64, "beta": 83.38, "gamma": 83.84}, "sites": [["C", "2i", 0.1135, 0.4406, 0.2839], ["C", "2i", 0.1814, 0.5336, 0.1946], ["C", "2i", 0.18, 0.547, 0.353], ["C", "2i", 0.3169, 0.7356, 0.1744], ["C", "2i", 0.3163, 0.7484, 0.3322], ["C", "2i", 0.3856, 0.8441, 0.2428], ["C", "2i", 0.3944, 0.8624, 0.4048], ["H", "2i", 0.005, 0.2849, 0.2996], ["H", "2i", 0.1283, 0.4503, 0.1409], ["H", "2i", 0.1283, 0.4743, 0.4227], ["H", "2i", 0.3565, 0.8547, 0.5334], ["H", "2i", 0.4938, 0.9998, 0.2268], ["O", "2i", 0.284, 0.7718, 0.4868], ["O", "2i", 0.4474, 0.9706, 0.6109], ["N", "2i", 0.2169, 0.7065, 0.9607], ["N", "2i", 0.2956, 0.7605, 0.0234], ["N", "2i", 0.397, 0.8388, 0.0847]], "relaxed_in": "r²SCAN+rVV10", "starting_structure": "a measured one from the Crystallography Open Database"}, "values": {"filled_shells": {"C 2p": {"electrons_per_atom": 2.7, "centre_eV": -5.16, "lower_mark_eV": -10.0, "upper_mark_eV": -1.2}, "H 1s": {"electrons_per_atom": 0.6, "centre_eV": -6.24, "lower_mark_eV": -10.5, "upper_mark_eV": -3.6}, "O 2p": {"electrons_per_atom": 4.6, "centre_eV": -4.52, "lower_mark_eV": -8.7, "upper_mark_eV": -1.8}, "N 2p": {"electrons_per_atom": 3.0, "centre_eV": -5.78, "lower_mark_eV": -9.1, "upper_mark_eV": -1.6}}, "shares_within_0.3_eV_of_the_valence_band_top_percent": {"C 2p": 65, "N 2p": 33, "O 2p": 1, "the rest": 1}, "shares_within_0.3_eV_of_the_conduction_band_bottom_percent": {"C 2p": 72, "O 2p": 15, "N 2p": 8, "the rest": 5}, "shares_of_the_highest_filled_state_percent": {"C 2p": 65, "N 2p": 33, "O 2p": 1, "the rest": 1}, "shares_of_the_lowest_empty_state_percent": {"C 2p": 73, "O 2p": 16, "N 2p": 8, "the rest": 3}}, "ground_state": {"method": "r²SCAN+rVV10", "program": "our DFT code", "energy_above_hull_meV_per_atom": 315, "magnetic_order": "none"}, "notes_on_the_results": {"notes": ["What a shell has below the lowest energy that is counted, as in the 2s bands of N, O and F, is left out, so its count can be short. That limit may run through a band here, so the marks and centres of C 2p and H 1s may depend on it.", "The remaining notes are on the crystal's structure and ground state.", "Its volume ends 7% smaller than in the measured structure from which it began. The calculation leaves out thermal and zero-point expansion."]}, "run_times": {"this_property": ["Our DFT code, r²SCAN+rVV10 single point with density of states (34 atoms, 84 k-points, 576-point k-mesh for the density of states): 56 s on 16 vCPUs (AMD EPYC)."]}}